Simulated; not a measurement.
{"formula": "CsRb3I4", "space_group": "Pm-3m", "property": "band gap", "method": {"name": "HSE06, without phonons or spin–orbit coupling, but for the values that name the coupling", "program": "dft"}, "notes": ["The change that spin–orbit coupling makes to the gap is from HSE06 made self-consistent with it."], "structure": {"cell": {"a": 7.413}, "sites": [["Cs", "1a", 0, 0, 0], ["Rb", "3c", 0, 0.5, 0.5], ["I", "1b", 0.5, 0.5, 0.5], ["I", "3d", 0.5, 0, 0]], "relaxed_in": "r²SCAN+rVV10", "starting_structure": "a calculated one from the Alexandria database"}, "values": {"band_gap_eV": 4.86, "gap_type": "direct", "valence_top_at": "Γ", "conduction_bottom_at": "Γ", "least_direct_gap_eV": 4.86, "band_gap_with_spin_orbit_eV": 4.53, "least_direct_gap_with_spin_orbit_eV": 4.53}, "ground_state": {"method": "r²SCAN+rVV10", "program": "dft", "energy_above_hull_meV_per_atom": 18, "band_gap_eV": 4.35, "band_gap_with_spin_orbit_eV": 4.05, "magnetic_order": "none"}, "notes_on_the_results": {"on_the_method": {"known_error": "In our tests on ten ionic halides to which it gave 4 to 6 eV, HSE06 was 1.1 to 2.6 eV narrower than the measured band gap."}}, "run_times": {"this_property": ["HSE06 single point with band energies (8 atoms, 3×3×3 k-mesh, bands at 3 k-points): 17 s on 16 vCPUs (Intel Xeon).", "HSE06 single point (8 atoms, 3×3×3 k-mesh): 14 s on 16 vCPUs (Intel Xeon).", "HSE06+SOC single point (8 atoms, 3×3×3 k-mesh): 29 s on 16 vCPUs (AMD EPYC).", "Together these used 16 vCPU-minutes."]}}